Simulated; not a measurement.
{"formula": "SrZn3Sn2", "space_group": "C2/m", "property": "electric field gradients and quadrupole couplings", "method": {"name": "r²SCAN", "program": "dft", "known_error": "In our tests on 74 crystals, 83 quadrupole couplings of various elements lay typically 10% from the measured ones, and within 25% four times in five, though small ones can be far off."}, "notes": ["The gradients are for atoms at rest. Vzz is the tensor's principal value of largest size. A coupling is the size of eQVzz/h, for the isotope's tabulated quadrupole moment Q (Stone, IAEA, INDC(NDS)-0833, 2021). A site's number counts its element's sites in the structure's order.", "Spin–orbit coupling is left out, which can move the gradients at and beside Sn. In our tests it moved some heavy elements' by next to nothing, and Bi's in Bi₂Se₃ by over half.", "The remaining notes are on the crystal's structure and ground state.", "r²SCAN puts grey tin, the reference for Sn, about 0.1 eV per atom too far below white tin, the metal (against the real difference in Mehl et al., arXiv:2010.07168). So a metal's formation energy can be about 0.1 eV too high for each Sn atom, as our fit to measured intermetallics also finds, with a wide scatter. That changes its energy above the hull only where elemental Sn is a competing phase."], "caution": "Some of these results are doubtful; see the notes after them.", "structure": {"cell": {"a": 17.223, "b": 4.556, "c": 7.756, "beta": 111.18}, "sites": [["Sr", "4i", 0.1414, 0, 0.08], ["Zn", "4i", 0.0439, 0, 0.4058], ["Zn", "4i", 0.336, 0, 0.5677], ["Zn", "4i", 0.361, 0, 0.2463], ["Sn", "4i", 0.2055, 0, 0.6819], ["Sn", "4i", 0.4951, 0, 0.8075]], "relaxed_in": "r²SCAN", "starting_structure": "a calculated one from the Alexandria database"}, "values": {"sites": {"Sr": {"Vzz_1e21_V_per_m2": 1.24, "asymmetry": 0.12, "isotope": "87Sr", "quadrupole_coupling_size_MHz": 9.17, "highest_NQR_line_MHz": 1.53}, "Zn1": {"Vzz_1e21_V_per_m2": -3.71, "asymmetry": 0.13, "Vzz_axis": "towards a neighbouring Zn", "isotope": "67Zn", "quadrupole_coupling_size_MHz": 11.0, "highest_NQR_line_MHz": 3.28}, "Zn2": {"Vzz_1e21_V_per_m2": -2.44, "asymmetry": 0.7, "Vzz_axis": "towards a neighbouring Sn", "isotope": "67Zn", "quadrupole_coupling_size_MHz": 7.2, "highest_NQR_line_MHz": 2.0}, "Zn3": {"Vzz_1e21_V_per_m2": 7.29, "asymmetry": 0.4, "Vzz_axis": "at 76° to its shortest bond (to Sn)", "isotope": "67Zn", "quadrupole_coupling_size_MHz": 21.5, "highest_NQR_line_MHz": 6.26}, "Sn1": {"Vzz_1e21_V_per_m2": -3.97, "asymmetry": 0.46}, "Sn2": {"Vzz_1e21_V_per_m2": 10.9, "asymmetry": 0.2}}}, "ground_state": {"method": "r²SCAN", "program": "dft", "energy_above_hull_meV_per_atom": 105, "magnetic_order": "none"}, "notes_on_the_results": {"notes": ["At Sr, Sn1 and Sn2, a coarser mesh of k-points may change the gradient by up to a quarter, or by 0.04 × 10²¹ V/m² where it is small.", "The remaining notes are on the crystal's structure and ground state.", "The crystal's relaxation moved far from the starting structure."]}, "run_times": {"this_property": ["r²SCAN single point with electric field gradients, 2 runs (12 atoms): 28 s (405 k-points) and 43 s (648 k-points) on 16 vCPUs (Intel Xeon)."]}}